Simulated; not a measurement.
{"formula": "MnNi", "space_group": "Pm-3m", "property": "Bader charges", "method": {"name": "r²SCAN, with Bader's analysis of the density", "program": "our DFT code", "known_error": "In our tests on over 100 crystals, our DFT code's and VASP's mean charges of an element differed by 0.01 e in the median, and by about 0.3 e at most, in perchlorates, where our DFT code's match a calculation with all the electrons."}, "notes": ["A Bader charge is not an oxidation state: in a salt it's usually smaller, and in an alloy it also counts how the atoms share the space.", "Our own script averages the atoms' charges, and gives any maximum of the density on a bond between two like atoms of a non-metal or metalloid to those atoms.", "Electrons between the atoms, as in an electride, count as an atom's unless the density has a maximum there.", "The remaining notes are on the crystal's structure and ground state.", "r²SCAN can give a metal moments that are too large, or that the real one lacks, and can choose the wrong order.", "r²SCAN's large moments on Mn made several metals' volumes over 5% too large in our tests."], "caution": "The crystal's structure or ground state is in some doubt; see the notes after the results.", "values": {"mean_charges_e": {"Mn": 0.59, "Ni": -0.59}, "mean_basin_volumes_Å3": {"Mn": 11.2, "Ni": 13.7}}, "structure": {"cell": {"a": 2.921}, "sites": [["Mn", "1a", 0, 0, 0], ["Ni", "1b", 0.5, 0.5, 0.5]], "relaxed_in": "r²SCAN", "starting_structure": "a calculated one from the Alexandria database"}, "ground_state": {"method": "r²SCAN", "program": "our DFT code", "energy_above_hull_meV_per_atom": 0, "magnetic_order": "ferromagnetic"}, "notes_on_the_results": {"notes": ["The remaining notes are on the crystal's structure and ground state.", "The crystal's relaxation moved far from the starting structure.", "The crystal's relaxation began in space group Pmma with 4 atoms in the primitive cell, and ended within 0.03 Å of the higher symmetry of space group Pm-3m."]}, "run_times": {"this_property": ["Our DFT code, r²SCAN single point with Bader charges (4 atoms, 4,224 k-points, spin-polarised): 22 s on 16 vCPUs (AMD EPYC)."]}}